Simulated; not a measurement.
{"formula": "Sr2DyNbO6", "space_group": "P2_1/c", "property": "phonon spectrum", "method": {"name": "harmonic phonons by finite displacements in r²SCAN", "program": "Our DFT code for the forces and phonopy 4.13 for the interpolation, with our own scripts for the force constants and sums", "known_error": "In our tests of r²SCAN on insulators without moments, the highest optical frequency at Γ, without any longitudinal shift, was typically 1.3% from the measured one (91 crystals) and the entropy at 298 K 1.2% (62), with nine in ten within about 6 and 4%, but one soft polar mode was 30% too low."}, "notes": ["The force constants are from frozen waves at 8 distinct wavevectors, on a superlattice that is at least 11 Å across.", "The LO–TO splitting is from Born charges and ε∞ found by perturbation theory in our DFT code with r²SCAN.", "The sums over the modes are given whether or not the crystal survives to each temperature, and leave out anharmonicity and thermal expansion.", "The sums also lack the part of the 4f electrons that are held in the core.", "An instability between the calculated wavevectors could be missed, as could a weak one to a uniform strain.", "The Debye temperature is that of a Debye spectrum with the same mean frequency, and can lie far from the usual one, which rests on the sound waves.", "The dispersion's lines are in the reciprocal axes of the conventional cell, and run from Γ up to the wave that doubles the primitive cell. A point with * is interpolated, which is least sure for the lowest branches, and can make a real mode imaginary. At ζ = 0 the longitudinal modes have their shift for that direction.", "Wavevectors q are in the reciprocal axes of the conventional cell.", "Our tests of these vibrations against measurement had no crystal with a partly filled 4f shell in the core.", "The remaining notes are on the crystal's structure and ground state.", "Dy is calculated as trivalent, with its 4f electrons held in the core, so their moment and levels are left out. Its PAW file is pslibrary's, regenerated with an added f projector that was set by agreement with VASP.", "The gap in r²SCAN is usually too narrow, but the 4f levels that are left out, above all Pr's and Tb's, can really lie inside a wide gap, and make the real one narrower still."], "values": {"has_imaginary_modes": false, "highest_frequency_cm-1": 784, "optical_frequencies_at_gamma_cm-1": [85, 87, 98, 105, 105, 111, 113, 116, 118, 121, 126, 141, 143, 143, 152, 155, 164, 164, 169, 173, 179, 183, 194, 199, 228, 230, 241, 242, 256, 272, 274, 281, 304, 312, 314, 321, 342, 361, 370, 374, 402, 413, 419, 434, 447, 479, 489, 494, 499, 509, 512, 544, 547, 554, 694, 770, 784], "frequencies_at_zone_boundary_cm-1": {"q = (0, 0, 1/2)": [61, 61, 63, 63, 95, 95, 106, 106, 115, 115, 121, 121, 130, 130, 138, 138, 150, 150, 160, 160, 173, 173, 184, 184, 198, 198, 209, 209, 239, 239, 254, 254, 270, 270, 297, 297, 316, 316, 336, 336, 385, 385, 404, 404, 426, 426, 432, 432, 486, 486, 508, 508, 526, 526, 549, 549, 705, 705, 775, 775], "q = (1/2, 1/2, 1/2)": [63, 63, 74, 74, 96, 96, 99, 99, 105, 105, 109, 109, 116, 116, 125, 125, 146, 146, 171, 171, 186, 186, 187, 187, 209, 209, 217, 217, 237, 237, 258, 258, 277, 277, 302, 302, 344, 344, 356, 356, 366, 366, 377, 377, 434, 434, 447, 447, 489, 489, 493, 493, 509, 509, 552, 552, 694, 694, 770, 770], "q = (1/2, 0, 0)": [66, 72, 76, 79, 88, 89, 93, 97, 100, 105, 107, 113, 134, 144, 147, 153, 157, 162, 175, 181, 183, 186, 186, 188, 200, 204, 205, 210, 224, 228, 255, 260, 273, 279, 298, 314, 325, 335, 340, 353, 356, 360, 386, 395, 442, 443, 444, 446, 514, 514, 518, 521, 524, 528, 528, 532, 724, 728, 763, 764], "q = (0, 1/2, 1/2)": [68, 68, 82, 82, 85, 85, 95, 95, 101, 101, 112, 112, 144, 144, 168, 168, 169, 169, 175, 175, 180, 180, 189, 189, 204, 204, 204, 204, 246, 246, 254, 254, 268, 268, 304, 304, 336, 336, 355, 355, 369, 369, 390, 390, 427, 427, 432, 432, 517, 517, 522, 522, 527, 527, 531, 531, 728, 728, 762, 762], "q = (1/2, 0, 1/2)": [74, 74, 77, 77, 90, 90, 93, 93, 104, 104, 116, 116, 131, 131, 145, 145, 152, 152, 171, 171, 182, 182, 187, 187, 198, 198, 207, 207, 247, 247, 253, 253, 269, 269, 312, 312, 327, 327, 338, 338, 366, 366, 389, 389, 442, 442, 449, 449, 498, 498, 515, 515, 522, 522, 541, 541, 714, 714, 768, 768], "q = (1/2, 1/2, 0)": [77, 77, 83, 83, 90, 90, 96, 96, 102, 102, 106, 106, 118, 118, 122, 122, 168, 168, 172, 172, 182, 182, 191, 191, 211, 211, 220, 220, 246, 246, 261, 261, 284, 284, 306, 306, 339, 339, 346, 346, 368, 368, 375, 375, 434, 434, 448, 448, 491, 491, 499, 499, 532, 532, 538, 538, 705, 705, 766, 766], "q = (0, 1/2, 0)": [79, 79, 82, 82, 85, 85, 95, 95, 101, 101, 120, 120, 125, 125, 156, 156, 157, 157, 178, 178, 182, 182, 184, 184, 200, 200, 223, 223, 246, 246, 257, 257, 279, 279, 303, 303, 321, 321, 344, 344, 379, 379, 395, 395, 418, 418, 440, 440, 495, 495, 525, 525, 527, 527, 538, 538, 715, 715, 767, 767]}, "dispersion_cm-1": {"(ζ, 0, 0)": {"ζ = 0": [0, 0, 0, 85, 90, 98, 105, 105, 111, 113, 116, 118, 124, 126, 141, 143, 145, 152, 155, 164, 164, 172, 179, 183, 192, 194, 226, 228, 230, 242, 250, 258, 272, 274, 281, 304, 313, 316, 342, 359, 370, 374, 402, 413, 419, 420, 434, 447, 480, 489, 494, 505, 512, 544, 547, 554, 694, 703, 770, 784], "ζ = 1/4*": [49, 58, 77, 81, 90, 90, 101, 102, 106, 110, 116, 124, 125, 134, 138, 143, 147, 155, 160, 165, 171, 182, 184, 190, 195, 207, 215, 218, 235, 242, 247, 265, 273, 274, 302, 308, 312, 318, 333, 344, 366, 380, 387, 403, 430, 435, 441, 446, 493, 495, 508, 512, 523, 537, 542, 547, 706, 710, 768, 778], "ζ = 1/2": [66, 72, 76, 79, 88, 89, 93, 97, 100, 105, 107, 113, 134, 144, 147, 153, 157, 162, 175, 181, 183, 186, 186, 188, 200, 204, 205, 210, 224, 228, 255, 260, 273, 279, 298, 314, 325, 335, 340, 353, 356, 360, 386, 395, 442, 443, 444, 446, 514, 514, 518, 521, 524, 528, 528, 532, 724, 728, 763, 764]}, "(0, ζ, 0)": {"ζ = 0": [0, 0, 0, 86, 87, 100, 105, 105, 111, 113, 117, 118, 121, 126, 141, 143, 146, 152, 155, 164, 169, 173, 179, 180, 187, 199, 222, 228, 230, 241, 249, 256, 272, 281, 290, 312, 313, 321, 342, 361, 370, 371, 394, 402, 413, 419, 435, 447, 479, 493, 499, 509, 512, 544, 547, 554, 694, 701, 770, 784], "ζ = 1/4*": [47, 50, 78, 86, 91, 92, 97, 101, 111, 112, 115, 116, 124, 130, 131, 137, 152, 154, 166, 172, 178, 182, 185, 188, 191, 198, 216, 233, 240, 251, 251, 264, 265, 278, 293, 310, 318, 326, 334, 357, 364, 378, 403, 405, 409, 414, 437, 445, 494, 495, 503, 511, 516, 543, 543, 550, 703, 707, 766, 781], "ζ = 1/2": [79, 79, 82, 82, 85, 85, 95, 95, 101, 101, 120, 120, 125, 125, 156, 156, 157, 157, 178, 178, 182, 182, 184, 184, 200, 200, 223, 223, 246, 246, 257, 257, 279, 279, 303, 303, 321, 321, 344, 344, 379, 379, 395, 395, 418, 418, 440, 440, 495, 495, 525, 525, 527, 527, 538, 538, 715, 715, 767, 767]}, "(0, 0, ζ)": {"ζ = 0": [0, 0, 0, 85, 88, 98, 105, 107, 111, 113, 116, 118, 126, 133, 141, 143, 143, 152, 155, 164, 164, 170, 179, 183, 194, 195, 228, 228, 230, 242, 243, 263, 272, 274, 281, 304, 313, 321, 342, 360, 370, 374, 402, 406, 413, 419, 434, 447, 481, 489, 494, 509, 512, 544, 547, 554, 694, 704, 770, 784], "ζ = 1/4*": [33, 35, 65, 79, 84, 97, 99, 101, 110, 120, 122, 124, 131, 134, 141, 142, 143, 146, 155, 164, 167, 172, 178, 187, 192, 198, 215, 224, 232, 245, 246, 262, 269, 273, 284, 308, 312, 319, 333, 355, 371, 387, 398, 413, 415, 420, 434, 443, 482, 488, 502, 508, 513, 540, 548, 552, 698, 705, 771, 782], "ζ = 1/2": [61, 61, 63, 63, 95, 95, 106, 106, 115, 115, 121, 121, 130, 130, 138, 138, 150, 150, 160, 160, 173, 173, 184, 184, 198, 198, 209, 209, 239, 239, 254, 254, 270, 270, 297, 297, 316, 316, 336, 336, 385, 385, 404, 404, 426, 426, 432, 432, 486, 486, 508, 508, 526, 526, 549, 549, 705, 705, 775, 775]}}, "density_of_states": {"bin_width_cm-1": 40, "percent_of_modes": [0, 5, 15, 10, 12, 6, 8, 4, 6, 6, 5, 3, 8, 6, 0, 0, 0, 3, 0, 3]}, "mean_frequency_cm-1": 296, "mean_frequency_by_element_cm-1": {"Sr": 129, "Dy": 147, "Nb": 251, "O": 383}, "debye_temperature_of_the_mean_frequency_K": 567, "widest_gap_cm-1": 140, "branch_groups": [{"branches": 48, "range_cm-1": [0, 450], "kinetic_energy_percent": {"O": 51, "Sr": 25, "Dy": 12, "Nb": 12}}, {"branches": 8, "range_cm-1": [479, 554], "kinetic_energy_percent": {"O": 97}}, {"branches": 2, "range_cm-1": [694, 728], "kinetic_energy_percent": {"O": 93}}, {"branches": 2, "range_cm-1": [762, 784], "kinetic_energy_percent": {"O": 99}}], "zero_point_energy_meV_per_atom": 55.0, "vibrational_free_energy_meV_per_atom": {"50 K": 55, "100 K": 52, "200 K": 40, "298 K": 20, "600 K": -82, "1000 K": -273}, "vibrational_entropy_J_per_K_mol_atoms": {"50 K": 1.9, "100 K": 6.8, "200 K": 16.3, "298 K": 23.9, "600 K": 39.5, "1000 K": 51.8}, "isochoric_heat_capacity_J_per_K_mol_atoms": {"50 K": 4.3, "100 K": 10.2, "200 K": 17.3, "298 K": 20.5, "600 K": 23.6, "1000 K": 24.4}, "isochoric_specific_heat_at_298_K_J_per_g_K": 0.389, "mean_on_site_force_constant_N_per_m": {"Sr": 107, "Dy": 261, "Nb": 433, "O": 168}, "rms_displacement_along_one_axis_at_298_K_Å": {"Sr": 0.088, "Dy": 0.063, "Nb": 0.058, "O": 0.092}, "rms_displacement_along_one_axis_at_0_K_Å": {"Sr": 0.042, "Dy": 0.03, "Nb": 0.031, "O": 0.06}, "rms_displacement_by_axis_at_298_K_Å": {"Sr": {"a": 0.087, "b": 0.089, "c": 0.088}, "Dy": {"a": 0.063, "b": 0.062, "c": 0.064}, "Nb": {"a": 0.058, "b": 0.058, "c": 0.058}, "O": {"a": 0.09, "b": 0.093, "c": 0.092}}}, "structure": {"cell": {"a": 5.806, "b": 5.887, "c": 10.067, "beta": 125.01}, "sites": [["Sr", "4e", 0.2583, 0.0375, 0.7496], ["Dy", "2a", 0, 0, 0], ["Nb", "2d", 0.5, 0, 0.5], ["O", "4e", 0.1837, 0.0243, 0.2654], ["O", "4e", 0.2676, 0.6968, 0.0416], ["O", "4e", 0.351, 0.2253, 0.0453]], "relaxed_in": "r²SCAN", "starting_structure": "a calculated one from the Open Quantum Materials Database"}, "ground_state": {"method": "r²SCAN", "program": "our DFT code", "energy_above_hull_meV_per_atom": 0, "magnetic_order_without_4f_moments": "none"}, "notes_on_the_results": {"notes": ["The optical frequencies at Γ are without the shift of the longitudinal modes, which takes none above the highest.", "The zone's boundary is listed only where a wave doubles the cell. The softest mode there has 38% of its kinetic energy on Dy, 33% on Sr, 16% on O and 13% on Nb, and moves the atoms mostly along a."]}, "run_times": {"this_property": ["Our DFT code, r²SCAN single point, 37 runs (20 atoms, 32 k-points): 16 to 22 s each on 4 vCPUs (AMD EPYC), summing to 12 min.", "Our DFT code, r²SCAN single point, 108 runs (40 atoms, 16 k-points): 10 to 19 s each on 16 vCPUs (AMD EPYC), summing to 26 min.", "Our DFT code, r²SCAN DFPT permittivity and Born charges with their ground state (20 atoms, 36 k-points, 144-point k-mesh for the field's response in a reduced basis): 2.3 min on 16 vCPUs (AMD EPYC).", "phonopy, phonon spectrum and thermal properties from given force constants (20 atoms): 4 s on 4 vCPUs (AMD EPYC).", "phonopy, phonon density of states from given force constants (20 atoms): 3 s on 4 vCPUs (AMD EPYC).", "phonopy, phonon dispersion from given force constants (20 atoms): 2 s on 4 vCPUs (AMD EPYC).", "Together these used 8.3 vCPU-hours."]}}